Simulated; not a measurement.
{"formula": "Y3HfFe8", "space_group": "R3m", "property": "magnetocrystalline anisotropy and orbital moments", "method": {"name": "r²SCAN with spin–orbit coupling, in the projected form, by second variation, summed by tetrahedra, without the spins' canting", "program": "dft", "known_error": "On 20 ferromagnetic metals in our tests, given their measured structures and orders, it had the measured easy direction for 16 and the anisotropy constant within a factor of two for 10, but another order can reverse its sign. r²SCAN has no unique form for spins that can tilt. On 60 random magnets with small cells, in the DFT code but with smearing, older PAW data and coarser k-meshes, the spin–orbit part in its multicollinear form, which we trust less, differed from the projected form's by a median of 21%, and had the other sign for 6."}, "notes": ["The anisotropy field is 2K/M, the magnetic hardness is √(K/μ₀M²), and the bound on the energy product is for a coercivity as large as that field.", "With so heavy an element, second variation can be a third off a self-consistent result.", "The anisotropy is for 0 K, and includes the dipolar energy. We haven't tested the orbital moments against measurements.", "An element's sites are numbered as they come in the structure.", "The remaining notes are on the crystal's structure and ground state.", "r²SCAN puts the magnetic metals Cr, Fe and Co too low in energy beside many of their compounds, so one that has been made can seem unstable, most of all where that element is among its competing phases.", "r²SCAN can give a metal moments that are too large, or that the real one lacks, and can choose the wrong order."], "structure": {"cell": {"a": 5.138, "c": 25.204}, "sites": [["Y", "3a", 0, 0, 0], ["Y", "3a", 0, 0, 0.1253], ["Y", "3a", 0, 0, 0.5005], ["Hf", "3a", 0, 0, 0.6253], ["Fe", "3a", 0, 0, 0.3123], ["Fe", "3a", 0, 0, 0.8127], ["Fe", "9b", 0.1658, 0.8342, 0.8981], ["Fe", "9b", 0.1685, 0.8315, 0.3937]], "relaxed_in": "r²SCAN", "starting_structure": "a calculated one from the Alexandria database"}, "values": {"anisotropy_constant_MJ_per_m3": 0.22, "anisotropy_energy_meV_per_magnetic_atom": 0.034, "easy_axis": "c", "direction_is_clear_of_the_k_point_error": true, "anisotropy_field_T": 0.66, "magnetic_hardness_parameter": 0.62, "bound_on_the_energy_product_kJ_per_m3": 146, "spin_magnetisation_T": 0.86, "orbital_moments_μB": {"spins along c": {"Y1": -0.012, "Y2": -0.006, "Y3": -0.002, "Hf": -0.063, "Fe1": 0.049, "Fe2": 0.037, "Fe3": 0.05, "Fe4": 0.044}, "spins along a": {"Y1": -0.005, "Y2": -0.004, "Y3": -0.009, "Hf": -0.065, "Fe1": 0.047, "Fe2": 0.05, "Fe3": 0.047, "Fe4": 0.046}}}, "ground_state": {"method": "r²SCAN", "program": "dft", "energy_above_hull_meV_per_atom": 55, "magnetic_order": "ferrimagnetic"}, "notes_on_the_results": {"notes": ["Spin–orbit coupling is added to the collinear state by second variation. In r²SCAN the spin moments within atomic spheres are Y1 −0.49, Y2 −0.56, Y3 −0.55, Hf −0.84, Fe1 2.50, Fe2 2.56, Fe3 2.54, Fe4 2.54 μB. The magnetic atoms are taken to be those of Fe1, Fe2, Fe3 and Fe4.", "The easy axis is c. Spins at right angles to it, along a, cost 0.0336 meV per magnetic atom more, so K = 0.224 MJ/m³, to within about 0.044 from the k-points and how they are summed.", "In meV per magnetic atom, the energy along a less that along c is made of +0.0397 from spin–orbit coupling in second variation with smearing, −0.0058 from removing the smearing and −0.0003 from the dipolar fields between the atoms (without a sample's shape). Half the change in each element's spin–orbit energy is Y +0.0270, Hf +0.0244, Fe −0.0104. That splits what two elements cause together equally between them, and would add up to the first part if second order were exact.", "Orbital moments are means over a site's atoms, projected on orthogonalised (Löwdin) atomic orbitals, in second variation, and positive where parallel to the atom's spin.", "The dipolar part is summed over the spin density of the run without spin–orbit coupling. It leaves out each atom's field on itself, taking an atom to be all the points that lie nearest to it.", "In its projected form, r²SCAN sees the spin density only along the direction that is being tested, so a tilt of the spins away from that direction has no exchange field. Symmetry lets the spins cant when they lie along some of these directions. The projected form leaves out the energy of that canting, which can exceed the whole anisotropy, and reverse its sign.", "The finest k-mesh has 2,048 points. The directions' energies are summed on it by tetrahedra, which have no smearing but converge more slowly with the k-mesh. The density, the spin and orbital moments and the elements' shares have a Gaussian smearing of 0.1 eV. The PAW data and the cutoff, of 561 eV, are the defaults of the DFT code."]}, "run_times": {"this_property": ["r²SCAN single point (12 atoms, 256 k-points, spin-polarised): 66 s on 4 vCPUs (Intel Xeon).", "NumPy and SciPy, dipolar sum over the spin density: 10 s on 4 vCPUs (Intel Xeon).", "r²SCAN single point with force-theorem magnetic anisotropy, continued from the converged state (12 atoms, 256 k-points, 2,048-point k-mesh for the non-self-consistent bands, spin-polarised): 12 min on 4 vCPUs (Intel Xeon).", "Together these used 51 vCPU-minutes."]}}